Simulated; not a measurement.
{"formula": "La2ZnTiO6", "space_group": "R-3", "property": "spin–orbit splittings at the band edges", "method": {"name": "r²SCAN with spin–orbit coupling", "program": "dft", "known_error": "In our tests on 11 semiconductors with no atom heavier than tellurium, r²SCAN's split-off energies were typically 5% under the measured ones (in Carrier and Wei, arXiv:cond-mat/0403409), while its gaps are usually too narrow, and its spin splittings have had only one test against measurement (Sakano et al., arXiv:1205.3005)."}, "notes": ["The bands, and so the gap, were made self-consistent with spin–orbit coupling, with no atom moved.", "The crystal has an inversion, which with time reversal keeps every level twofold, so no band's spins are split.", "Coordinates of k are in the reciprocal axes of the conventional cell.", "The remaining notes are on the crystal's structure and ground state.", "In a wide-gap oxide of Ti, V, Nb, Ta, Mo or W, the gap in r²SCAN is typically 0 to 15% below the measured edge of absorption, by our tests."], "structure": {"cell": {"a": 5.623, "c": 13.456}, "sites": [["La", "6c", 0, 0, 0.2498], ["Zn", "3a", 0, 0, 0], ["Ti", "3b", 0, 0, 0.5], ["O", "18f", 0.0134, 0.432, 0.2485]], "relaxed_in": "r²SCAN", "starting_structure": "a calculated one from the Alexandria database"}, "values": {"r²SCAN_gap_without_the_coupling_eV": 3.45, "r²SCAN_gap_with_the_coupling_eV": 3.45, "valence_top_at": "zone-boundary point k = (0.5, 0, 0.5)", "conduction_bottom_at": "zone-boundary point k = (0, 0.5, 1)", "valence_spin_splitting_meV": 0, "valence_spin_splitting_coefficient_α_eV_Å": 0, "conduction_spin_splitting_meV": 0, "conduction_spin_splitting_coefficient_α_eV_Å": 0}, "measured": ["Measured on La2TiZnO6 (P21/c): band gap 3.9 eV (powder, diffuse reflectance)."], "ground_state": {"method": "r²SCAN", "program": "dft", "energy_above_hull_meV_per_atom": 10, "magnetic_order": "none"}, "notes_on_the_results": {"notes": ["Without the coupling, neither edge is a threefold level that lies clear of the other bands, so no split-off energy is given.", "The remaining notes are on the crystal's structure and ground state.", "The crystal lies 10 meV per atom above another structure of this formula, a measured one (COD 2100561) in space group P2_1/c."]}, "run_times": {"this_property": ["r²SCAN+SOC single point with band energies (10 atoms, 4×4×4 k-mesh, with a search for the band edges over many further k-points): 7 s on 16 vCPUs (AMD EPYC)."]}}